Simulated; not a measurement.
{"formula": "Y2ZnGa8", "space_group": "P4/mmm", "property": "plasma frequency and Fermi velocity", "method": {"name": "r²SCAN", "program": "The DFT code and BoltzTraP2 26.3.1", "known_error": "In our tests on 28 metals, its plasma frequencies missed the measured ones by 13% in the median and were mostly too high, most of all in the magnets Fe and FeSn, at 1.7 and 2.6 times the measured."}, "notes": ["BoltzTraP2 interpolated the bands from 4301 irreducible k-points. The sums over the Fermi surface are at 300 K, without spin–orbit coupling. The plasma frequency is Drude's, unscreened. All electrons are taken to have one mean free path λ, which isn't calculated. Correlations that make electrons heavier are left out."], "values": {"plasma_frequency_eV": 5.69, "rms_fermi_velocity_1e5_m_per_s": 8.2, "resistivity_times_mean_free_path_1e-16_ohm_m2": 13.4, "lowest_plasma_frequency_eV": 4.96, "highest_plasma_frequency_eV": 6.02, "resistivity_times_mean_free_path_along_best_axis_1e-16_ohm_m2": 12.4, "resistivity_times_mean_free_path_along_worst_axis_1e-16_ohm_m2": 15.8}, "structure": {"cell": {"a": 4.373, "c": 10.918}, "sites": [["Y", "2g", 0, 0, 0.311], ["Zn", "1a", 0, 0, 0], ["Ga", "2e", 0, 0.5, 0.5], ["Ga", "2h", 0.5, 0.5, 0.3026], ["Ga", "4i", 0, 0.5, 0.125]], "relaxed_in": "r²SCAN", "starting_structure": "a calculated one from the Alexandria database"}, "ground_state": {"method": "r²SCAN", "program": "dft", "energy_above_hull_meV_per_atom": 88, "magnetic_order": "none"}, "notes_on_the_results": {"notes": ["The plasma frequency is 6.02 eV in the ab plane and 4.96 along c, with a root mean square of 5.69. On their own k-mesh, these sums have 0.35 states per eV and atom at the Fermi level.", "The resistivity times λ is 12.4 × 10⁻¹⁶ Ω m² in the ab plane and 15.8 along c, with a harmonic mean of 13.4."]}, "run_times": {"this_property": ["r²SCAN single point with band energies (11 atoms, 256 k-points, bands at 50 k-points): 18 s on 4 vCPUs (AMD EPYC).", "r²SCAN single point with band energies, 11 runs (11 atoms, 256 k-points): from 10 s (bands at 105 k-points) to 50 s (bands at 2,151 k-points) on 16 vCPUs (AMD EPYC), summing to 4.5 min.", "BoltzTraP2, band interpolation and Boltzmann transport, 5 runs (11 atoms, 5 bands): from 6 s (50 irreducible k-points) to 20 s (1,632 irreducible k-points) on 4 vCPUs (AMD EPYC), summing to 50 s.", "BoltzTraP2, band interpolation and Boltzmann transport (11 atoms, 5 bands, 4,301 irreducible k-points): 80 s on 32 vCPUs (AMD EPYC).", "Together these used 2.0 vCPU-hours."]}}